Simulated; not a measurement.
{"formula": "Ba2Pd5Sn4", "space_group": "Fmmm", "property": "electric field gradients and quadrupole couplings", "method": {"name": "r²SCAN", "program": "our DFT code", "known_error": "In our tests on 74 crystals, 83 quadrupole couplings of various elements lay typically 10% from the measured ones, and within 25% four times in five, though small ones can be far off."}, "notes": ["The gradients are for atoms at rest. Vzz is the tensor's principal value of largest size. A coupling is the size of eQVzz/h, for the isotope's tabulated quadrupole moment Q (Stone, IAEA, INDC(NDS)-0833, 2021). A site's number counts its element's sites in the structure's order.", "Spin–orbit coupling is left out, which can move the gradients at and beside Sn. In our tests it moved some heavy elements' by next to nothing, and Bi's in Bi₂Se₃ by over half."], "caution": "Some of these results are doubtful; see the notes after them.", "values": {"sites": {"Ba": {"Vzz_1e21_V_per_m2": 8.7, "asymmetry": 0.66, "Vzz_axis": "along c", "isotope": "137Ba", "quadrupole_coupling_size_MHz": 49.7, "highest_NQR_line_MHz": 26.6}, "Pd1": {"Vzz_1e21_V_per_m2": 1.97, "asymmetry": 0.14, "isotope": "105Pd", "quadrupole_coupling_size_MHz": 31.4, "highest_NQR_line_MHz": 9.38}, "Pd2": {"Vzz_1e21_V_per_m2": -2.27, "asymmetry": 0.52, "isotope": "105Pd", "quadrupole_coupling_size_MHz": 36.2, "highest_NQR_line_MHz": 10.4}, "Pd3": {"Vzz_1e21_V_per_m2": 4.01, "asymmetry": 0.31, "isotope": "105Pd", "quadrupole_coupling_size_MHz": 64.1, "highest_NQR_line_MHz": 18.9}, "Sn": {"Vzz_1e21_V_per_m2": -11.5, "asymmetry": 0.71}}}, "structure": {"cell": {"a": 6.284, "b": 11.102, "c": 15.504}, "sites": [["Ba", "8i", 0, 0, 0.362], ["Pd", "4a", 0, 0, 0], ["Pd", "8e", 0.25, 0.25, 0], ["Pd", "8f", 0.25, 0.25, 0.25], ["Sn", "16m", 0, 0.1616, 0.1268]], "relaxed_in": "r²SCAN", "starting_structure": "a calculated one from the Alexandria database"}, "ground_state": {"method": "r²SCAN", "program": "our DFT code", "energy_above_hull_meV_per_atom": 51, "magnetic_order": "none"}, "notes_on_the_results": {"notes": ["The gradient at Pd1, Pd2 and Pd3 is what is left of large parts that cancel. In our repeats of gradients over 0.3 × 10²¹ V/m² that passed our other checks, our DFT code's and VASP's sizes differed by over a quarter at 3 of 36 sites of Pd and 12 of 55 of Pt.", "At Pd1, Pd2, Pd3 and Sn, a coarser mesh of k-points may change the gradient by up to a quarter, or by 0.04 × 10²¹ V/m² where it is small.", "The remaining notes are on the crystal's structure and ground state.", "Another structure of this formula, one built by analogy with a form of Ba₂Pd₅Ge₄, in space group Cmce, lies 41 meV per atom below the crystal."]}, "run_times": {"this_property": ["Our DFT code, r²SCAN single point with electric field gradients, 2 runs (11 atoms): 12 s (384 k-points) and 18 s (640 k-points) on 16 vCPUs (Intel Xeon)."]}}